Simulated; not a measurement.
{"formula": "KAg2ZrF8", "space_group": "P-1", "property": "band gap", "method": {"name": "HSE06, without phonons or spin–orbit coupling", "program": "dft", "known_error": "We have no test on such magnets, and in our tests on 44 magnetic insulators of 3d metals HSE06 missed the measured gap by 0.7 eV on average."}, "notes": ["Whether the gap is direct is judged in the zone of the magnetic cell, which is twice as large as the crystal's primitive cell and folds its bands.", "The remaining notes are on the crystal's structure and ground state.", "r²SCAN can choose the wrong magnetic order, or give one to a crystal that really has none."], "caution": "The crystal's structure or ground state is in some doubt; see the notes after the results.", "structure": {"cell": {"a": 4.72, "b": 5.391, "c": 7.572, "alpha": 94.86, "beta": 91.88, "gamma": 93.38}, "sites": [["K", "1a", 0, 0, 0], ["Ag", "2i", 0.4616, 0.4916, 0.7639], ["Zr", "1b", 0, 0, 0.5], ["F", "2i", 0.1201, 0.7711, 0.2966], ["F", "2i", 0.152, 0.7923, 0.6858], ["F", "2i", 0.3564, 0.2354, 0.5089], ["F", "2i", 0.4832, 0.2646, -0.0048]], "relaxed_in": "r²SCAN", "starting_structure": "a calculated one from the Alexandria database"}, "values": {"band_gap_eV": 1.22, "gap_type": "direct", "least_direct_gap_eV": 1.22, "sizes_of_the_largest_moments_within_atomic_spheres_μB": {"Ag": 0.3, "F": 0.17}}, "ground_state": {"method": "r²SCAN", "program": "dft", "energy_above_hull_meV_per_atom": 83, "band_gap_eV": 0.54, "magnetic_order": "antiferromagnetic", "kind_of_order_is_decided_in_this_method": false}, "notes_on_the_results": {"notes": ["The remaining notes are on the crystal's structure and ground state.", "The magnetic order is undecided, since the lowest states are too close to rank with confidence.", "The gap depends on the order: in r²SCAN and on the same k-points, another state, with a net moment of 1.0 μB per formula unit, has a gap that is 0.21 eV narrower."]}, "run_times": {"this_property": ["HSE06 single point with band energies (24 atoms, 24 k-points, bands at 6 k-points, spin-polarised): 2.2 min on 16 vCPUs (Intel Xeon)."]}}